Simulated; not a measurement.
{"formula": "NaSrMnH6", "space_group": "F-43m", "property": "band gap", "method": {"name": "HSE06, without phonons or spin–orbit coupling", "program": "dft", "known_error": "In our tests on 44 magnetic insulators of 3d metals, HSE06 missed the measured gap, mostly an edge of absorption, by 0.7 eV on average, and was usually too wide."}, "notes": ["Whether the gap is direct is judged in the zone of the magnetic cell, which is twice as large as the crystal's primitive cell and folds its bands.", "Excitations within a partly filled d shell can absorb light far below this gap.", "The remaining notes are on the crystal's structure and ground state.", "r²SCAN can choose the wrong magnetic order, or give one to a crystal that really has none."], "caution": "The crystal's structure or ground state is in some doubt; see the notes after the results.", "structure": {"cell": {"a": 7.4}, "sites": [["Na", "4a", 0, 0, 0], ["Sr", "4b", 0.5, 0.5, 0.5], ["Mn", "4c", 0.25, 0.25, 0.25], ["H", "24g", 0.0277, 0.25, 0.25]], "relaxed_in": "r²SCAN", "starting_structure": "a calculated one, made by putting other elements into a structure from the Materials Project or the Crystallography Open Database and relaxing it with the learned potential PET-OMat"}, "values": {"band_gap_eV": 2.71, "gap_type": "indirect", "least_direct_gap_eV": 2.76}, "ground_state": {"method": "r²SCAN", "program": "dft", "energy_above_hull_meV_per_atom": 0, "band_gap_eV": 0.77, "magnetic_order": "antiferromagnetic"}, "notes_on_the_results": {"notes": ["The remaining notes are on the crystal's structure and ground state.", "In its magnetic order, a distortion strains the crystal by up to 2.4% and shifts atoms by up to 0.05 Å, which is averaged out in the structure that is given."]}, "run_times": {"this_property": ["HSE06 single point (18 atoms, 32 k-points, spin-polarised): 14 s on 16 vCPUs (AMD EPYC)."]}}